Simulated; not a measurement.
{"material": "amorphous Zn₄₀Sn₃₉Mg₂₁ oxide", "nominal_atomic_percent": {"Mg": 8.79, "O": 58.16, "Sn": 16.32, "Zn": 16.74}, "how_its_cells_were_made": "The learned potential PET-MAD-S 1.6 cooled 6 melts of about 102 atoms (starting temperature 3300 to 3800 K) at 72 to 220 K/ps, with its pressure corrected to DFT's, to 45% of their starting temperature, and then to 300 K in a few ps. VASP, in r²SCAN+rVV10 without spin, then relaxed each glass's atoms and volume at 0 K. Springs kept the hot anions from pairing. So fast a quench leaves more disorder than a real glass has, and the composition may really crystallise or unmix.", "cell": "Number 5 of 6. One cell's values scatter about the glass's.", "atoms_in_the_cell": {"Mg": 9, "O": 60, "Sn": 17, "Zn": 17}, "structure": {"method": "A learned potential's quench, last relaxed in r²SCAN+rVV10 by our DFT code.", "cubic_cell_side_angstrom": 10.739, "positions_angstrom": {"Mg": [[0.26, 0.6, 10.14], [3.03, 4.54, 8.31], [4.99, 3.05, 5.31], [8.3, 4.76, 1.39], [2.15, 5.9, 1.42], [1.06, 7.43, 4.24], [8.2, 1.48, 9.16], [7.96, 3.38, 6.31], [2.86, 0.48, 5.59]], "O": [[8.96, 2.98, 8.1], [9.52, 6.14, 8.66], [0.88, 0.2, 5.16], [2.61, 7.42, 5.63], [9.72, 10.59, 2.96], [2.68, 9.72, 6.88], [9.33, 3.34, 2.5], [0.75, 8.01, 8.98], [5.47, 8.41, 2.66], [10.09, 7.64, 3.38], [7.32, 0.01, 10.42], [2.47, 1.65, 3.8], [1.45, 5.04, 4.58], [7.24, 0.77, 2.23], [5.59, 1.73, 3.84], [10.15, 9.59, 0.05], [8.36, 8.48, 8.06], [1.02, 1.24, 1.45], [4.27, 2.45, 0.82], [1.44, 4.11, 1.79], [7.13, 9.95, 4.61], [6.13, 3.39, 6.97], [4.98, 5.87, 0.9], [4.79, 5.34, 8.98], [8.63, 1.91, 5.13], [0.12, 6.95, 6.21], [8.09, 6.53, 0.33], [7.25, 5.92, 7.81], [2.05, 10.53, 10.06], [6.77, 3.4, 1.65], [9.9, 4.48, 10.64], [7.95, 7.48, 5.22], [4.12, 9.66, 4.54], [4.26, 1.51, 6.36], [1.06, 4.77, 8.04], [3.1, 8.08, 0.63], [6.86, 3.98, 4.56], [5.19, 6.68, 5.45], [9.12, 4.96, 5.99], [7.02, 0.68, 7.78], [6.5, 2.68, 9.65], [9.39, 1.56, 0.18], [2.42, 5.63, 10.13], [0.43, 2.69, 6.4], [3.53, 7.83, 8.33], [7.08, 5.92, 2.66], [4.22, 10.64, 2.04], [8.05, 8.75, 1.97], [1.61, 9.22, 2.92], [3.69, 4.59, 6.42], [9.32, 9.79, 5.91], [1.15, 2.42, 9.96], [5.89, 8.05, 10.24], [5.77, 9.06, 7.33], [2.84, 6.81, 3.09], [0.51, 6.92, 0.76], [10.16, 0.47, 8.21], [4.06, 4.17, 3.66], [4.56, 0.38, 9.32], [3.74, 2.84, 8.92]], "Sn": [[0.44, 6.0, 9.69], [3.49, 8.73, 2.53], [4.27, 8.47, 6.26], [3.46, 5.75, 4.82], [5.72, 10.47, 3.42], [6.54, 7.35, 1.37], [5.36, 1.84, 7.98], [8.89, 6.87, 6.85], [0.96, 0.32, 3.18], [3.04, 1.55, 10.27], [0.32, 4.76, 6.16], [10.72, 2.98, 1.01], [10.06, 0.92, 6.18], [8.7, 10.56, 1.13], [7.63, 2.51, 3.38], [4.12, 6.91, 10.01], [8.81, 8.98, 4.09]], "Zn": [[2.02, 3.5, 3.48], [6.99, 5.95, 4.58], [6.31, 1.67, 0.6], [9.61, 7.53, 1.48], [0.15, 2.88, 8.38], [5.17, 3.98, 10.3], [5.49, 4.63, 2.45], [5.53, 5.28, 7.15], [3.23, 9.77, 8.71], [6.16, 9.84, 9.15], [7.47, 7.21, 9.29], [1.55, 8.03, 7.22], [9.94, 9.26, 8.75], [3.99, 1.86, 2.62], [8.37, 4.57, 8.92], [7.39, 9.88, 6.62], [1.29, 8.73, 0.09]]}}, "density": {"method": "The volume that VASP's r²SCAN+rVV10 gave after the learned potential's quench.", "known_error": "It was 4% from the measured density (root mean square) in 45 oxide glasses and dense films.", "g_per_cm3": 5.78}, "thermal_conductivity": {"method": "Calculated by the harmonic theory of Allen and Feldman, in r²SCAN+rVV10 without spin, by our plane-wave PAW DFT code. That relaxed the cell's atoms again at its volume, to 0.003 eV/Å, and found its force constants by perturbation theory, at 500 eV and Γ. They were interpolated to 4×4×4 wavevectors, with the long-ranged forces of the Born charges. A mode's diffusivity sums its couplings to the others by the heat flux, and we gave that sum's delta function a Gaussian's standard deviation of 1.1 meV, which is four spacings of the lower half of the modes. The modes have Bose–Einstein statistics, and the structure is frozen at every temperature. Anharmonicity, the long free paths of sound waves, any electrons' heat and a film's interfaces are left out.", "known_error": "It usually reads low, and it failed its check on films. For about 55 bulk oxide glasses at room temperature, it gave a median 0.8 of the measured value, and 0.65 to 1.1 for eight in ten. About a quarter of those were measured as diffusivities, which we multiplied by our own heat capacities. For 19 oxide and nitride films the median was 0.8 too, but that range was 0.5 to 1.6, and it predicted the changes between one laboratory's films no better than assuming none. In–Zn and In–Ga–Zn oxides read 0.45 to 0.75, and no oxide of Hf or Zr could be checked. Other temperatures are nearly unchecked, and the cold values can be much lower still, as Si₃N₄'s was at 100 K.", "at_300_k_w_per_m_k": 0.843, "along_x_y_and_z_at_300_k_w_per_m_k": [0.837, 0.846, 0.845], "by_temperature_w_per_m_k": {"100 K": 0.446, "150 K": 0.605, "200 K": 0.715, "250 K": 0.791, "300 K": 0.843, "400 K": 0.905, "500 K": 0.939, "600 K": 0.959}}, "dielectric_response": {"method": "Perturbation theory in r²SCAN+rVV10 by our DFT code, on a shifted 2×2×2 mesh, with the ions' part from the harmonic modes at Γ. One soft mode can dominate that part in a cell.", "known_error": "These weren't themselves checked against measurements. In 356 oxide cells both constants were a median 2% above those of a method in VASP, whose static constant erred by about 25% against measured oxides. That one was 1.6 to 1.8 times too high for five of nine films with much La or Zr, and only 0.4 to 0.6 of the four highest measured constants, those of Nb₂O₅, SrTa₂O₆, LaLuO₃ and a bismuth borate.", "electronic_dielectric_constant": 4.03, "static_dielectric_constant": 13.4, "mean_born_charges_e": {"Mg": 2.1, "O": -2.05, "Sn": 3.95, "Zn": 2.17}}, "notes_on_the_results": {"remarks": ["1 of the 6 melts showed Bragg peaks at first, and ended amorphous only when cooled again, faster."]}, "run_times": ["r²SCAN+rVV10 relaxation, perturbation theory with a field and Allen–Feldman sums in our DFT code (103 atoms): 644 s on 16 vCPUs (AMD EPYC)."]}